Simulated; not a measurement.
{"subject": "A step of wet etching: the Si–O bond of SiF₃–OB(OH)₂, attacked in water by F⁻, with 3 further water molecules", "context": "The cluster is a free molecule that stands for one site of borosilicate glass, with no lattice to hold it. The etchant is met in ammonium fluoride and buffered HF. Clusters and etchants are crossed systematically, so this needn't be a workable etch, and one step's rate isn't a film's etch rate.", "cluster_smiles": "OB(O)[O:2][Si:1](F)(F)F", "etchant_smiles": "[F-:3]", "numbered_atoms": "1 is the centre, 2 leaves it, and 3 or an atom like it attacks. Protons on N, O, S and halogens are free to move, so the names are of the starting forms.", "total_charge": -1, "method": {"search": "A learned potential (OrbMol-v2), with a correction for the solvent that we fitted to DFT, searched at random for the complexes, intermediates and saddles, with protons passing directly or by way of the other molecules. It kept only paths on which the named etchant breaks the named bond, though a water may bind the centre too, and which leave the cluster's other bonds whole. So an attack by another of the molecules, on another bond or on a capping group may be faster. Most of that search ran on a quicker network that we taught to copy the potential, which then refined the lowest. All structures are closed shells, so no path by way of radicals, or of the solid's own electrons and holes, was searched.", "structures_and_vibrations": "B3LYP-D4 in PySCF, in a C-PCM continuum of water with SMD's radii (but at least 2 Å for metals), then converged the lowest candidates, followed each saddle downhill to both its ends by relaxations in short steps, and gave the vibrations, by differences of its forces. Its basis is def2-SVP on H to F, and def2-TZVP on heavier atoms without the main groups' f functions, with diffuse functions on N, chalcogens and halogens. Every structure, vibration and energy here is from DFT or beyond. ", "energies": "Final energies are single points by PySCF, in the def2-TZVPD basis with density fitting, in SMD's continuum of water at 25 °C, with SMD18's radii for Br and I and at least 2 Å for each metal. Elements past Kr have def2's scalar-relativistic core potentials, and there is no other relativity, no spin–orbit coupling and no counterpoise correction. The second continuum is C-PCM, with 1.2 times the van der Waals radii (1.32 Å for H, and at least 2.4 Å for metals) and no surface tensions. The values in a vacuum are on the same structures. There most ions with two or more negative charges don't bind their last electrons, which only the basis holds in. CCSD(T) is a composite estimate of its basis limit in a vacuum, with ωB97M-V's solvation energy added: Hartree–Fock in quadruple zeta, MP2's correlation extrapolated from triple and quadruple zeta (both by PySCF), and Psi4's DLPNO-CCSD(T) less its local MP2 in triple zeta, with its normal cut-offs, but for a tight one on pairs and looser ones on triples. The bases are jun-cc-pV(n+d)Z for H, B to F and Al to Cl, cc-pwCVnZ for the d block, and aug-cc-pwCVnZ less its highest diffuse shell for the heavier p block, with core potentials from Cu on. The d block's outer cores and the heavier p block's d shells are correlated, and other cores are frozen. On 14 small reactions of ours, the local approximation was 0.014 eV (0.6% of their mean size) from canonical CCSD(T) on average, and at most 0.04 eV (3%), and bound every complex a little too weakly.", "charges_and_bond_orders": "Charges, Wiberg's bond orders (both in intrinsic atomic orbitals) and frontier levels are ωB97M-V's in SMD. Atoms are numbered by their lines in that point's own structure, and angles are in degrees.", "free_energies": "A free energy adds to each method's energy the zero-point and thermal terms of a rigid rotor and harmonic oscillator, with Grimme's free-rotor entropy for soft modes, at 1 mol/L. Each state is the lowest arrangement that was found for it, with no symmetry number or entropy of conformers, so values are for one bond. Changes of conformer and of hydrogen bonds, the moves of protons away from an intermediate's centre or within the reactants' and products' complexes, and a metal's uptake of water are all taken to be fast.", "barriers_and_rates": "The barrier is the largest rise in free energy along the path, from the separate reactants, their complex, or any intermediate that is reached before that rise's top. B3LYP-D4, with estimated thermal terms, judges which minima off the path are so reached. But where such a minimum seemed deep enough to raise the barrier, and its way in lay within about 30 kJ/mol of that top, ωB97M-V at 25 °C settles it for all methods. Every method's barrier is along the path that is lowest by ωB97M-V, which needn't be its own lowest. Rates are Eyring's, with no tunnelling or recrossing. The continuum is that of pure water at 25 °C at every temperature, which is a rough stand-in for a hot or concentrated bath, and its own entropy is counted in the energy. Bringing molecules together costs a gas's entropy here, so a barrier from the separate reactants probably grows too fast with temperature, by roughly 15 kJ/mol in 100 K, and these rates give no reliable activation energy."}, "known_errors": "These calculations missed their check against measurements, in every method. On 31 measured rates of molecules in water, ωB97M-V's barriers are 13 kJ/mol (17%) off on average, which is over a hundredfold in rate. It orders 49 of 53 clearly different pairs of molecules' rates rightly, but its differences are about as far off as the measured ones are large. Against 19 etch rates of Si, Ge and their compounds, each taken as one site's barrier, it's 27 kJ/mol (30%) off, and orders only 16 of 21 clear pairs rightly, so it doesn't predict selectivities. Its 22 activation energies are 30 kJ/mol (51%) too low on average. No molecule tested an oxidation, fluoride's attack on Si, or any bond of Si or Ge but Si–O, and nothing tested HfO₂, ZrO₂, a low-k film or any III–V compound but AlN. For Si–O bonds, ωB97M-V's barriers are 13 kJ/mol (19%) too high on average for four methylsiloxanes with H₃O⁺ and OH⁻, but 30 (30%) too low against six etch rates of silica. In our own tests, three new searches in place of the one, with an earlier and less thorough way of following them up, moved 102 barriers by 4 kJ/mol (6%) on average, 13 of them by over 10, and by at most 26. Converging and vibrating the structures again in a triple-zeta basis on every atom moved 21 smaller cases' barriers by 1.2 kJ/mol (1.4%) on average, and by at most 4. The forces leave out the grid's response. Adding it, on a finer grid, moved 34 structures' free energies by 0.3 kJ/mol on average (0.4% of a typical barrier), and by at most 3.", "separate_reactants": {"about": "The zero of every level is the cluster alone at 1 mol/L, and the etchant together with its waters at 1 mol/L, each in the continuum.", "cluster": {"centre": "Si5", "centre's_charge": 2.17, "centre's_neighbours": [{"atoms": "Si5–O4", "group": "O(B), which leaves", "length_ang": 1.591, "bond_order": 0.75, "charge": -0.89, "hydrogen_bonds_accepted": 0}, {"atoms": "Si5–F6", "group": "F", "length_ang": 1.583, "bond_order": 0.67, "charge": -0.56, "hydrogen_bonds_accepted": 0, "angle_from_the_leaving_atom": 113}, {"atoms": "Si5–F7", "group": "F", "length_ang": 1.583, "bond_order": 0.67, "charge": -0.56, "hydrogen_bonds_accepted": 0, "angle_from_the_leaving_atom": 113}, {"atoms": "Si5–F8", "group": "F", "length_ang": 1.581, "bond_order": 0.67, "charge": -0.56, "hydrogen_bonds_accepted": 0, "angle_from_the_leaving_atom": 109}], "highest_filled_eV": -12.099, "lowest_empty_eV": 0.491}, "etchant_with_its_waters": {"molecules": "F⁻ + 3 H₂O", "highest_filled_eV": -11.043, "imaginary_modes_counted_as_real_per_cm": ["44i"]}}, "mechanism": "associative: the centre takes a new group, and the bond breaks afterwards", "lowest_path_found": [{"point": "the reactants' complex", "molecules": "BSiH₂O₃F₃ + F⁻ + 3 H₂O", "free_energy_at_25_C_kJ_per_mol": {"ωB97M-V": 13.5, "PBE0-D3(BJ)": 9.7, "r²SCAN-D4": 5.3, "LC-ωPBE-D3(BJ)": 18.4, "CCSD(T)": 15.0, "ωB97M-V in C-PCM": 6.7}, "energy_without_thermal_terms_by_ωB97M-V_kJ_per_mol": -54.8, "centre": "Si5", "centre's_charge": 2.15, "centre's_neighbours": [{"atoms": "Si5–O4", "group": "O(B), which leaves", "length_ang": 1.59, "bond_order": 0.77, "charge": -0.88, "hydrogen_bonds_accepted": 0}, {"atoms": "Si5–F6", "group": "F", "length_ang": 1.586, "bond_order": 0.66, "charge": -0.56, "hydrogen_bonds_accepted": 0, "angle_from_the_leaving_atom": 113}, {"atoms": "Si5–F7", "group": "F", "length_ang": 1.583, "bond_order": 0.67, "charge": -0.56, "hydrogen_bonds_accepted": 0, "angle_from_the_leaving_atom": 109}, {"atoms": "Si5–F8", "group": "F", "length_ang": 1.585, "bond_order": 0.66, "charge": -0.56, "hydrogen_bonds_accepted": 0, "angle_from_the_leaving_atom": 113}]}, {"point": "held point 1", "what": "No lower saddle was found for this part, in which Si5–F9 forms. In its place this is the structure relaxed with Si5–F9 held apart, from which DFT falls to the bonded side when it's let go.", "force_left_on_that_bond_eV_per_ang": 0.04, "free_energy_at_25_C_kJ_per_mol": {"ωB97M-V": 21.8, "PBE0-D3(BJ)": 20.6, "r²SCAN-D4": 14.6, "LC-ωPBE-D3(BJ)": 26.1, "CCSD(T)": 24.3, "ωB97M-V in C-PCM": 19.3}, "energy_without_thermal_terms_by_ωB97M-V_kJ_per_mol": -44.2, "centre": "Si5", "centre's_charge": 2.15, "centre's_neighbours": [{"atoms": "Si5–O4", "group": "O(B), which leaves", "length_ang": 1.576, "bond_order": 0.78, "charge": -0.89, "hydrogen_bonds_accepted": 0}, {"atoms": "Si5–F6", "group": "F", "length_ang": 1.588, "bond_order": 0.66, "charge": -0.57, "hydrogen_bonds_accepted": 0, "angle_from_the_leaving_atom": 109}, {"atoms": "Si5–F7", "group": "F", "length_ang": 1.583, "bond_order": 0.66, "charge": -0.56, "hydrogen_bonds_accepted": 0, "angle_from_the_leaving_atom": 114}, {"atoms": "Si5–F8", "group": "F", "length_ang": 1.585, "bond_order": 0.66, "charge": -0.56, "hydrogen_bonds_accepted": 0, "angle_from_the_leaving_atom": 114}, {"atoms": "Si5–F9", "group": "F", "length_ang": 3.279, "bond_order": 0, "charge": -0.68, "hydrogen_bonds_accepted": 3, "angle_from_the_leaving_atom": 76}]}, {"point": "intermediate 1", "what": "an adduct", "molecules": "BSiH₂O₃F₄⁻ + 3 H₂O", "free_energy_at_25_C_kJ_per_mol": {"ωB97M-V": -39.7, "PBE0-D3(BJ)": -33.7, "r²SCAN-D4": -41.7, "LC-ωPBE-D3(BJ)": -31.6, "CCSD(T)": -35.4, "ωB97M-V in C-PCM": -45.4}, "energy_without_thermal_terms_by_ωB97M-V_kJ_per_mol": -115.2, "centre": "Si5", "centre's_charge": 2.06, "centre's_neighbours": [{"atoms": "Si5–O4", "group": "O(B), which leaves", "length_ang": 1.642, "bond_order": 0.67, "charge": -0.89, "hydrogen_bonds_accepted": 0}, {"atoms": "Si5–F6", "group": "F", "length_ang": 1.7, "bond_order": 0.51, "charge": -0.62, "hydrogen_bonds_accepted": 1, "angle_from_the_leaving_atom": 94}, {"atoms": "Si5–F7", "group": "F", "length_ang": 1.629, "bond_order": 0.61, "charge": -0.6, "hydrogen_bonds_accepted": 0, "angle_from_the_leaving_atom": 120}, {"atoms": "Si5–F8", "group": "F", "length_ang": 1.629, "bond_order": 0.61, "charge": -0.6, "hydrogen_bonds_accepted": 0, "angle_from_the_leaving_atom": 120}, {"atoms": "Si5–F9", "group": "F", "length_ang": 1.724, "bond_order": 0.48, "charge": -0.6, "hydrogen_bonds_accepted": 2, "angle_from_the_leaving_atom": 89}]}, {"point": "saddle 1", "what": "Between the two ends of its descents, Si5–O10 forms.", "unstable_mode_per_cm": "88i", "that_mode_mostly_changes": ["Si5–O10"], "free_energy_at_25_C_kJ_per_mol": {"ωB97M-V": -22.1, "PBE0-D3(BJ)": -10.4, "r²SCAN-D4": -21.4, "LC-ωPBE-D3(BJ)": -11.4, "CCSD(T)": -16.0, "ωB97M-V in C-PCM": -29.8}, "energy_without_thermal_terms_by_ωB97M-V_kJ_per_mol": -93.2, "centre": "Si5", "centre's_charge": 2.04, "centre's_neighbours": [{"atoms": "Si5–O4", "group": "O(B), which leaves", "length_ang": 1.673, "bond_order": 0.63, "charge": -0.88, "hydrogen_bonds_accepted": 1}, {"atoms": "Si5–F6", "group": "F", "length_ang": 1.632, "bond_order": 0.59, "charge": -0.61, "hydrogen_bonds_accepted": 0, "angle_from_the_leaving_atom": 109}, {"atoms": "Si5–F7", "group": "F", "length_ang": 1.687, "bond_order": 0.53, "charge": -0.64, "hydrogen_bonds_accepted": 0, "angle_from_the_leaving_atom": 88}, {"atoms": "Si5–F8", "group": "F", "length_ang": 1.703, "bond_order": 0.51, "charge": -0.62, "hydrogen_bonds_accepted": 1, "angle_from_the_leaving_atom": 91}, {"atoms": "Si5–F9", "group": "F", "length_ang": 1.647, "bond_order": 0.59, "charge": -0.61, "hydrogen_bonds_accepted": 0, "angle_from_the_leaving_atom": 144}, {"atoms": "Si5–O10", "group": "OH₂", "length_ang": 2.938, "bond_order": 0.06, "charge": -0.81, "hydrogen_bonds_accepted": 0, "angle_from_the_leaving_atom": 74}]}, {"point": "intermediate 2", "what": "an adduct", "molecules": "BSiH₄O₄F₄⁻ + 2 H₂O", "free_energy_at_25_C_kJ_per_mol": {"ωB97M-V": -37.3, "PBE0-D3(BJ)": -25.6, "r²SCAN-D4": -38.6, "LC-ωPBE-D3(BJ)": -30.4, "CCSD(T)": -26.3, "ωB97M-V in C-PCM": -38.4}, "energy_without_thermal_terms_by_ωB97M-V_kJ_per_mol": -122.1, "centre": "Si5", "centre's_charge": 1.99, "centre's_neighbours": [{"atoms": "Si5–O4", "group": "O(B), which leaves", "length_ang": 1.724, "bond_order": 0.55, "charge": -0.89, "hydrogen_bonds_accepted": 0}, {"atoms": "Si5–F6", "group": "F", "length_ang": 1.692, "bond_order": 0.52, "charge": -0.65, "hydrogen_bonds_accepted": 0, "angle_from_the_leaving_atom": 172}, {"atoms": "Si5–F7", "group": "F", "length_ang": 1.715, "bond_order": 0.48, "charge": -0.62, "hydrogen_bonds_accepted": 1, "angle_from_the_leaving_atom": 89}, {"atoms": "Si5–F8", "group": "F", "length_ang": 1.714, "bond_order": 0.49, "charge": -0.62, "hydrogen_bonds_accepted": 1, "angle_from_the_leaving_atom": 93}, {"atoms": "Si5–F9", "group": "F", "length_ang": 1.677, "bond_order": 0.54, "charge": -0.64, "hydrogen_bonds_accepted": 0, "angle_from_the_leaving_atom": 95}, {"atoms": "Si5–O12", "group": "OH₂", "length_ang": 1.926, "bond_order": 0.37, "charge": -0.7, "hydrogen_bonds_accepted": 0, "angle_from_the_leaving_atom": 87}]}, {"point": "saddle 2", "what": "Between the two ends of its descents, H13 moves from O12 to O4, H16 moves from O10 to O12 and H18 moves from O11 to O10.", "unstable_mode_per_cm": "598i", "that_mode_mostly_changes": ["O10–H16", "O12–H16"], "free_energy_at_25_C_kJ_per_mol": {"ωB97M-V": -1.8, "PBE0-D3(BJ)": 1.6, "r²SCAN-D4": -16.3, "LC-ωPBE-D3(BJ)": -0.3, "CCSD(T)": 15.8, "ωB97M-V in C-PCM": -2.4}, "energy_without_thermal_terms_by_ωB97M-V_kJ_per_mol": -80.6, "centre": "Si5", "centre's_charge": 1.97, "centre's_neighbours": [{"atoms": "Si5–O4", "group": "O(B), which leaves", "length_ang": 1.824, "bond_order": 0.46, "charge": -0.83, "hydrogen_bonds_accepted": 1}, {"atoms": "Si5–F6", "group": "F", "length_ang": 1.694, "bond_order": 0.5, "charge": -0.65, "hydrogen_bonds_accepted": 0, "angle_from_the_leaving_atom": 89}, {"atoms": "Si5–F7", "group": "F", "length_ang": 1.736, "bond_order": 0.46, "charge": -0.63, "hydrogen_bonds_accepted": 1, "angle_from_the_leaving_atom": 90}, {"atoms": "Si5–F8", "group": "F", "length_ang": 1.708, "bond_order": 0.51, "charge": -0.66, "hydrogen_bonds_accepted": 0, "angle_from_the_leaving_atom": 178}, {"atoms": "Si5–F9", "group": "F", "length_ang": 1.708, "bond_order": 0.51, "charge": -0.65, "hydrogen_bonds_accepted": 0, "angle_from_the_leaving_atom": 88}, {"atoms": "Si5–O11", "group": "OH", "length_ang": 1.773, "bond_order": 0.54, "charge": -0.87, "hydrogen_bonds_accepted": 1, "angle_from_the_leaving_atom": 91}], "other_changing_bonds": [{"atoms": "O4–H13", "length_ang": 1.506, "bond_order": 0.18}, {"atoms": "O10–H16", "length_ang": 1.252, "bond_order": 0.38}, {"atoms": "O10–H18", "length_ang": 1.043, "bond_order": 0.63}, {"atoms": "O11–H18", "length_ang": 1.487, "bond_order": 0.21}, {"atoms": "O12–H13", "length_ang": 1.039, "bond_order": 0.64}, {"atoms": "O12–H16", "length_ang": 1.171, "bond_order": 0.46}]}, {"point": "intermediate 3", "what": "an adduct", "molecules": "BSiH₄O₄F₄⁻ + 2 H₂O", "free_energy_at_25_C_kJ_per_mol": {"ωB97M-V": -25.0, "PBE0-D3(BJ)": -14.7, "r²SCAN-D4": -27.6, "LC-ωPBE-D3(BJ)": -17.5, "CCSD(T)": -14.7, "ωB97M-V in C-PCM": -30.4}, "energy_without_thermal_terms_by_ωB97M-V_kJ_per_mol": -108.8, "centre": "Si5", "centre's_charge": 1.99, "centre's_neighbours": [{"atoms": "Si5–O4", "group": "OH(B), which leaves", "length_ang": 2.04, "bond_order": 0.3, "charge": -0.7, "hydrogen_bonds_accepted": 0}, {"atoms": "Si5–F6", "group": "F", "length_ang": 1.683, "bond_order": 0.53, "charge": -0.64, "hydrogen_bonds_accepted": 0, "angle_from_the_leaving_atom": 83}, {"atoms": "Si5–F7", "group": "F", "length_ang": 1.679, "bond_order": 0.52, "charge": -0.64, "hydrogen_bonds_accepted": 0, "angle_from_the_leaving_atom": 87}, {"atoms": "Si5–F8", "group": "F", "length_ang": 1.674, "bond_order": 0.54, "charge": -0.64, "hydrogen_bonds_accepted": 0, "angle_from_the_leaving_atom": 176}, {"atoms": "Si5–F9", "group": "F", "length_ang": 1.715, "bond_order": 0.48, "charge": -0.61, "hydrogen_bonds_accepted": 1, "angle_from_the_leaving_atom": 86}, {"atoms": "Si5–O10", "group": "OH", "length_ang": 1.732, "bond_order": 0.59, "charge": -0.9, "hydrogen_bonds_accepted": 1, "angle_from_the_leaving_atom": 88}]}, {"point": "saddle 3", "what": "Between the two ends of its descents, Si5–O4 breaks.", "unstable_mode_per_cm": "51i", "that_mode_mostly_changes": ["O4–Si5"], "free_energy_at_25_C_kJ_per_mol": {"ωB97M-V": -21.1, "PBE0-D3(BJ)": -13.0, "r²SCAN-D4": -22.3, "LC-ωPBE-D3(BJ)": -12.4, "CCSD(T)": -14.8, "ωB97M-V in C-PCM": -28.8}, "energy_without_thermal_terms_by_ωB97M-V_kJ_per_mol": -99.1, "centre": "Si5", "centre's_charge": 2.03, "centre's_neighbours": [{"atoms": "Si5–O4", "group": "OH(B), which leaves", "length_ang": 2.841, "bond_order": 0.06, "charge": -0.75, "hydrogen_bonds_accepted": 0}, {"atoms": "Si5–F6", "group": "F", "length_ang": 1.711, "bond_order": 0.5, "charge": -0.62, "hydrogen_bonds_accepted": 1, "angle_from_the_leaving_atom": 79}, {"atoms": "Si5–F7", "group": "F", "length_ang": 1.653, "bond_order": 0.58, "charge": -0.61, "hydrogen_bonds_accepted": 0, "angle_from_the_leaving_atom": 73}, {"atoms": "Si5–F8", "group": "F", "length_ang": 1.673, "bond_order": 0.54, "charge": -0.64, "hydrogen_bonds_accepted": 0, "angle_from_the_leaving_atom": 89}, {"atoms": "Si5–F9", "group": "F", "length_ang": 1.633, "bond_order": 0.58, "charge": -0.61, "hydrogen_bonds_accepted": 0, "angle_from_the_leaving_atom": 173}, {"atoms": "Si5–O11", "group": "OH", "length_ang": 1.685, "bond_order": 0.67, "charge": -0.89, "hydrogen_bonds_accepted": 1, "angle_from_the_leaving_atom": 77}]}, {"point": "the products' complex", "molecules": "SiHOF₄⁻ + BH₃O₃ + 2 H₂O", "free_energy_at_25_C_kJ_per_mol": {"ωB97M-V": -41.5, "PBE0-D3(BJ)": -39.1, "r²SCAN-D4": -44.0, "LC-ωPBE-D3(BJ)": -35.4, "CCSD(T)": -38.7, "ωB97M-V in C-PCM": -50.5}, "energy_without_thermal_terms_by_ωB97M-V_kJ_per_mol": -117.2, "centre": "Si5", "centre's_charge": 2.05, "centre's_neighbours": [{"atoms": "Si5–O4", "group": "OH(B), which leaves", "length_ang": 3.855, "bond_order": 0, "charge": -0.74, "hydrogen_bonds_accepted": 1}, {"atoms": "Si5–F6", "group": "F", "length_ang": 1.685, "bond_order": 0.52, "charge": -0.65, "hydrogen_bonds_accepted": 0}, {"atoms": "Si5–F7", "group": "F", "length_ang": 1.728, "bond_order": 0.48, "charge": -0.62, "hydrogen_bonds_accepted": 1}, {"atoms": "Si5–F8", "group": "F", "length_ang": 1.637, "bond_order": 0.59, "charge": -0.61, "hydrogen_bonds_accepted": 0}, {"atoms": "Si5–F9", "group": "F", "length_ang": 1.638, "bond_order": 0.59, "charge": -0.61, "hydrogen_bonds_accepted": 0}, {"atoms": "Si5–O11", "group": "OH", "length_ang": 1.649, "bond_order": 0.73, "charge": -0.9, "hydrogen_bonds_accepted": 1}]}], "barrier": {"at_25_C_kJ_per_mol": {"ωB97M-V": 38.0, "PBE0-D3(BJ)": 35.3, "r²SCAN-D4": 25.5, "LC-ωPBE-D3(BJ)": 31.3, "CCSD(T)": 51.2, "ωB97M-V in C-PCM": 43.0}, "range_over_the_methods_kJ_per_mol": 25.7, "that_range_as_percent_of_ωB97M-V's_barrier": 68, "by_ωB97M-V_it_runs": "from intermediate 1 to saddle 2", "its_parts_by_ωB97M-V_kJ_per_mol": {"energy_in_a_vacuum": 133.8, "the_continuum": -99.2, "zero_point_energy": -6.9, "thermal_enthalpy": -8.4, "minus_T_times_entropy": 18.6}, "the_same_rise_by_the_structures'_B3LYP-D4_kJ_per_mol": 32.4}, "rates": [{"celsius": 25, "barrier_by_ωB97M-V_kJ_per_mol": 38.0, "log10_of_the_rate_per_second_with_1_mol_per_L_of_etchant": {"ωB97M-V": 6.1, "PBE0-D3(BJ)": 6.6, "r²SCAN-D4": 8.3, "LC-ωPBE-D3(BJ)": 7.3, "CCSD(T)": 3.8, "ωB97M-V in C-PCM": 5.3}}, {"celsius": 80, "barrier_by_ωB97M-V_kJ_per_mol": 41.0, "log10_of_the_rate_per_second_with_1_mol_per_L_of_etchant": {"ωB97M-V": 6.8, "PBE0-D3(BJ)": 7.2, "r²SCAN-D4": 8.7, "LC-ωPBE-D3(BJ)": 7.4, "CCSD(T)": 4.8, "ωB97M-V in C-PCM": 6.1}}], "ways_into_side_wells": [{"from": "intermediate 2", "to": "an adduct", "point": "saddle 4", "what": "Between the two ends of its descents, Si5–F9 breaks, H18 moves from O12 to O11, H19 moves from O10 to O12 and H20 moves from O11 to F9.", "unstable_mode_per_cm": "168i", "that_mode_mostly_changes": ["Si5–F9", "O11–H20", "F9–H20"], "free_energy_at_25_C_kJ_per_mol": {"ωB97M-V": 14.8, "PBE0-D3(BJ)": 20.2, "r²SCAN-D4": 6.9, "LC-ωPBE-D3(BJ)": 19.3, "CCSD(T)": 30.4, "ωB97M-V in C-PCM": 11.1}, "energy_without_thermal_terms_by_ωB97M-V_kJ_per_mol": -64.1, "centre": "Si5", "centre's_charge": 1.98, "centre's_neighbours": [{"atoms": "Si5–O4", "group": "O(B), which leaves", "length_ang": 1.704, "bond_order": 0.58, "charge": -0.89, "hydrogen_bonds_accepted": 0}, {"atoms": "Si5–F6", "group": "F", "length_ang": 1.685, "bond_order": 0.53, "charge": -0.64, "hydrogen_bonds_accepted": 0, "angle_from_the_leaving_atom": 97}, {"atoms": "Si5–F7", "group": "F", "length_ang": 1.675, "bond_order": 0.54, "charge": -0.63, "hydrogen_bonds_accepted": 0, "angle_from_the_leaving_atom": 95}, {"atoms": "Si5–F8", "group": "F", "length_ang": 1.679, "bond_order": 0.53, "charge": -0.64, "hydrogen_bonds_accepted": 0, "angle_from_the_leaving_atom": 97}, {"atoms": "Si5–F9", "group": "FH", "length_ang": 2.188, "bond_order": 0.21, "charge": -0.54, "hydrogen_bonds_accepted": 0, "angle_from_the_leaving_atom": 176}, {"atoms": "Si5–O10", "group": "OH", "length_ang": 1.746, "bond_order": 0.57, "charge": -0.86, "hydrogen_bonds_accepted": 2, "angle_from_the_leaving_atom": 100}], "other_changing_bonds": [{"atoms": "F9–H20", "length_ang": 1.1, "bond_order": 0.45}, {"atoms": "O11–H20", "length_ang": 1.259, "bond_order": 0.37}]}, {"from": "the reactants' complex", "to": "an adduct", "point": "saddle 5", "what": "Between the two ends of its descents, Si5–O12 forms.", "unstable_mode_per_cm": "110i", "that_mode_mostly_changes": ["Si5–O12"], "free_energy_at_25_C_kJ_per_mol": {"ωB97M-V": 26.7, "PBE0-D3(BJ)": 29.8, "r²SCAN-D4": 20.3, "LC-ωPBE-D3(BJ)": 34.4, "CCSD(T)": 35.0, "ωB97M-V in C-PCM": 18.1}, "energy_without_thermal_terms_by_ωB97M-V_kJ_per_mol": -52.1, "centre": "Si5", "centre's_charge": 2.08, "centre's_neighbours": [{"atoms": "Si5–O4", "group": "O(B), which leaves", "length_ang": 1.603, "bond_order": 0.75, "charge": -0.88, "hydrogen_bonds_accepted": 0}, {"atoms": "Si5–F6", "group": "F", "length_ang": 1.599, "bond_order": 0.64, "charge": -0.57, "hydrogen_bonds_accepted": 0, "angle_from_the_leaving_atom": 120}, {"atoms": "Si5–F7", "group": "F", "length_ang": 1.6, "bond_order": 0.64, "charge": -0.58, "hydrogen_bonds_accepted": 0, "angle_from_the_leaving_atom": 118}, {"atoms": "Si5–F8", "group": "F", "length_ang": 1.625, "bond_order": 0.6, "charge": -0.6, "hydrogen_bonds_accepted": 0, "angle_from_the_leaving_atom": 101}, {"atoms": "Si5–O12", "group": "OH₂", "length_ang": 2.278, "bond_order": 0.22, "charge": -0.74, "hydrogen_bonds_accepted": 0, "angle_from_the_leaving_atom": 86}]}], "net_reaction": {"about": "That bond's reaction with the neutral reagent, between separate molecules in the continuum with no explicit water, each at 1 mol/L but for water, which is pure. Against eight measured equilibria, ωB97M-V's net reactions are 28 kJ/mol (109%) too favourable for the four in which HF replaces a borate's OH, and 6 (47%) off on average for the rest. Against the NBS tables (Wagman et al., J. Phys. Chem. Ref. Data 11, Suppl. 2, 1982), ωB97M-V in SMD hydrates a lone HF 14 kJ/mol (43%) too weakly, and a water 4 kJ/mol (16%) too strongly, which by itself makes the side with HF too high.", "smiles": "F + OB(O)O[Si](F)(F)F >> F[Si](F)(F)F + OB(O)O", "free_energy_at_25_C_kJ_per_mol": {"ωB97M-V": -26.4, "PBE0-D3(BJ)": -26.2, "r²SCAN-D4": -29.8, "LC-ωPBE-D3(BJ)": -24.7, "CCSD(T)": -27.9, "ωB97M-V in C-PCM": -23.2}, "energy_without_thermal_terms_by_ωB97M-V_kJ_per_mol": -20.3}, "other_saddles_or_held_points": {"about": "These are the structures' own B3LYP-D4 energies, with no thermal terms, above the reactants' complex. None is on the paths above.", "list": [{"between": ["intermediate 3", "an adduct"], "is_a_saddle": true, "energy_kJ_per_mol": -4.9, "changing_bonds_ang": ["O–H 2.14", "O–H 1.45", "O–H 1.06"]}, {"between": ["the products' complex", "intermediate 2"], "is_a_saddle": true, "energy_kJ_per_mol": -0.6, "changing_bonds_ang": ["O–Si 1.83", "O–H 1.50", "O–H 1.04", "O–H 1.17", "O–H 1.25", "O–H 1.05", "O–H 1.47"]}, {"between": ["intermediate 3", "an adduct"], "is_a_saddle": true, "energy_kJ_per_mol": 3.8, "changing_bonds_ang": ["Si–F 2.20", "F–H 1.09", "O–H 1.27"]}]}, "starts_in_the_search": 7980, "series": ["SiF₃ bound to a glass's dopant through O, in which what changes is the group that leaves", "SiF₃–OB(OH)₂ with each etchant"], "structures_ang": {"the separate cluster": ["O -0.459 -1.882 -1.323", "B -0.449 -0.943 -0.343", "O -1.244 -1.026 0.756", "O 0.401 0.158 -0.443", "Si 0.747 1.443 0.429", "F -0.499 2.400 0.629", "F 1.290 1.078 1.870", "F 1.872 2.278 -0.303", "H 0.159 -1.699 -2.048", "H -1.817 -1.808 0.776"], "the reactants' complex": ["O 0.473 -0.572 0.291", "B 0.001 -0.157 1.493", "O -1.279 -0.138 1.927", "O 0.964 0.316 2.412", "Si 2.549 0.416 2.341", "F 3.256 -0.981 2.089", "F 3.100 0.969 3.718", "F 3.066 1.399 1.210", "F -1.103 -1.448 -1.462", "O -3.063 -1.032 0.142", "O 1.330 1.414 -1.675", "O -0.654 0.307 -3.327", "H -1.438 0.870 -3.399", "H -1.960 -0.458 1.271", "H -3.617 -0.314 -0.202", "H -2.382 -1.209 -0.570", "H -0.189 -0.940 -0.385", "H 0.653 1.113 -2.323", "H 1.179 0.823 -0.914", "H -0.886 -0.377 -2.637"], "held point 1": ["O -2.713 0.308 0.790", "B -2.200 1.244 1.606", "O -2.992 1.805 2.570", "O -0.872 1.677 1.514", "Si 0.531 1.758 0.801", "F 1.402 2.888 1.498", "F 1.386 0.431 0.914", "F 0.443 2.165 -0.728", "F -1.050 -0.630 -0.798", "O 2.586 -2.105 -1.164", "O 0.223 -2.667 0.354", "O 0.872 -0.453 -2.528", "H -2.049 -0.078 0.121", "H -2.536 2.475 3.101", "H 2.858 -2.813 -1.766", "H 2.036 -1.495 -1.719", "H 1.093 -2.595 -0.091", "H -0.290 -1.918 -0.038", "H 1.165 0.470 -2.548", "H 0.107 -0.468 -1.886"], "intermediate 1": ["O -0.998 0.617 3.059", "B -0.170 0.236 2.031", "O 1.089 -0.178 2.348", "O -0.562 0.256 0.710", "Si -1.853 0.632 -0.233", "F -2.812 1.146 1.073", "F -1.984 2.113 -0.899", "F -2.967 -0.500 -0.593", "F -0.962 0.135 -1.623", "O 2.419 -0.868 0.087", "O 0.378 -2.322 -1.174", "O 1.681 1.174 -1.708", "H -1.862 0.901 2.713", "H 1.611 -0.435 1.539", "H 2.302 -0.075 -0.484", "H -0.119 -1.526 -1.443", "H 0.621 -2.758 -2.005", "H 1.789 -1.507 -0.316", "H 0.747 0.888 -1.738", "H 1.651 2.072 -1.345"], "saddle 1": ["O -0.115 -2.197 -1.089", "B -0.605 -0.938 -1.342", "O -0.663 -0.552 -2.656", "O -1.010 -0.150 -0.296", "Si -1.447 1.437 0.006", "F -3.056 1.501 0.267", "F -1.070 1.178 1.629", "F -1.602 1.758 -1.660", "F -0.874 2.972 0.173", "O 1.432 1.463 -0.581", "O 2.495 -0.600 0.958", "O 0.094 -1.710 1.755", "H -0.051 -2.367 -0.131", "H -1.025 0.351 -2.716", "H 1.827 0.749 -0.028", "H -0.143 -1.912 2.673", "H 1.664 2.284 -0.123", "H 2.923 -1.246 0.375", "H -0.468 -0.957 1.484", "H 1.696 -1.062 1.304"], "intermediate 2": ["O -1.681 0.476 2.296", "B -0.675 -0.327 1.799", "O -0.756 -1.660 2.166", "O 0.332 0.111 1.011", "Si 0.713 1.563 0.163", "F 0.941 2.905 -0.843", "F 1.753 0.662 -0.860", "F -0.408 2.484 1.076", "F 1.983 1.991 1.172", "O 1.418 -2.030 -1.096", "O -1.191 -1.377 -1.504", "O -0.742 1.138 -1.025", "H -1.517 1.395 2.009", "H -0.041 -2.182 1.774", "H 1.890 -2.312 -1.894", "H -0.934 0.157 -1.214", "H -0.706 1.604 -1.875", "H -1.739 -1.765 -0.804", "H 1.645 -1.080 -0.985", "H -0.284 -1.754 -1.367"], "saddle 2": ["O 0.632 2.856 -0.582", "B 1.150 1.577 -0.678", "O 2.283 1.383 -1.437", "O 0.497 0.582 -0.024", "Si 1.015 -1.110 0.419", "F 0.045 -1.003 1.804", "F 1.973 -1.210 -1.025", "F 1.549 -2.668 0.872", "F 2.351 -0.436 1.244", "O -2.706 -0.968 0.006", "O -0.366 -1.794 -0.458", "O -1.858 1.177 0.714", "H -0.863 0.996 0.474", "H 2.483 0.425 -1.463", "H -3.088 -1.489 0.731", "H -2.365 0.159 0.431", "H 1.132 3.502 -1.103", "H -1.770 -1.380 -0.198", "H -0.192 -1.890 -1.404", "H -1.903 1.292 1.678"], "intermediate 3": ["O -1.574 0.003 -2.479", "B -1.472 0.681 -1.309", "O -2.383 1.625 -0.917", "O -0.408 0.428 -0.448", "Si 1.326 -0.587 -0.795", "F 1.944 0.484 0.347", "F 1.615 0.529 -2.017", "F 2.792 -1.377 -0.976", "F 0.827 -1.609 0.488", "O 0.451 -1.558 -1.932", "O 0.358 -0.795 3.043", "O -0.644 1.477 1.921", "H -0.849 -0.683 -2.501", "H -3.110 1.732 -1.548", "H 1.193 -0.702 3.527", "H 0.612 -1.144 2.162", "H 0.105 -2.371 -1.539", "H -0.258 0.739 2.458", "H -0.467 0.892 0.453", "H -0.056 2.235 2.063"], "saddle 3": ["O -3.269 -0.138 0.598", "B -1.966 -0.158 1.047", "O -1.698 -0.504 2.349", "O -0.943 0.164 0.209", "Si 1.701 0.567 1.168", "F 1.078 -0.477 2.372", "F 0.757 1.754 1.828", "F 1.987 1.577 -0.135", "F 3.144 0.790 1.901", "O 1.276 -0.645 -2.543", "O 1.859 -0.744 0.122", "O -1.153 0.589 -2.435", "H -3.907 -0.395 1.281", "H -0.736 -0.511 2.522", "H -0.278 0.145 -2.585", "H 1.979 -0.138 -2.978", "H 1.525 -0.662 -1.584", "H 1.611 -1.596 0.511", "H -1.800 0.043 -2.906", "H -1.168 0.338 -0.741"], "the products' complex": ["O -0.280 -2.353 -1.627", "B -1.229 -1.851 -0.776", "O -2.243 -2.653 -0.311", "O -1.170 -0.538 -0.393", "Si 2.412 0.738 -1.022", "F 3.248 1.877 -0.104", "F 1.630 -0.433 -2.023", "F 3.564 -0.378 -0.693", "F 2.636 1.655 -2.361", "O -2.422 0.598 1.671", "O 1.077 0.904 -0.069", "O -0.062 1.925 2.199", "H 0.424 -1.699 -1.822", "H -2.184 -3.566 -0.633", "H -2.628 0.019 2.421", "H -1.764 -0.240 0.348", "H 0.452 1.656 1.399", "H 0.291 0.346 -0.287", "H -0.138 2.889 2.139", "H -1.615 1.103 1.945"], "saddle 4": ["O 2.353 -0.351 1.552", "B 1.836 -1.626 1.516", "O 2.674 -2.624 1.978", "O 0.590 -1.922 1.063", "Si -0.642 -0.986 0.348", "F -1.632 -0.855 1.706", "F -1.551 -2.299 -0.157", "F 0.032 -0.875 -1.185", "F -2.303 0.081 -0.594", "O -0.017 0.612 0.668", "O -1.728 1.598 -2.306", "O 0.498 2.421 -1.223", "H 1.656 0.269 1.236", "H 2.263 -3.499 1.915", "H -0.442 1.032 1.429", "H 1.299 2.166 -1.705", "H -2.372 2.324 -2.349", "H -0.854 2.003 -1.997", "H 0.393 1.742 -0.499", "H -2.051 0.790 -1.396"], "saddle 5": ["O -1.649 0.553 -0.883", "B -1.103 -0.590 -0.387", "O -0.913 -0.897 0.921", "O -0.723 -1.557 -1.329", "Si 0.663 -2.289 -1.667", "F 1.616 -2.784 -0.483", "F 1.402 -1.888 -3.028", "F 0.127 -3.746 -2.146", "F -0.575 1.085 2.486", "O 1.765 0.754 1.374", "O -2.245 2.372 1.027", "O 1.669 -0.332 -1.078", "H -1.912 1.226 -0.200", "H -0.909 -0.125 1.561", "H 1.670 0.048 -0.152", "H 0.891 0.943 1.819", "H -1.583 1.973 1.665", "H 2.241 1.598 1.365", "H -1.890 3.244 0.797", "H 1.457 0.412 -1.663"]}, "run_times": ["search by a learned potential (OrbMol-v2) plus a model of solvation, 3 runs (10 to 20 atoms): 97 to 905 s each on 16 vCPUs (AMD EPYC, Intel Xeon).", "convergence of saddles, with the descents to their ends, by B3LYP-D4 in C-PCM water, in PySCF, 10 runs (20 atoms): 194 to 616 s each on 8 vCPUs (AMD EPYC, Intel Xeon).", "relaxation of the lowest candidates by B3LYP-D4 in C-PCM water, in PySCF, 7 runs (20 atoms): 31 to 504 s each on 8 vCPUs (AMD EPYC, Intel Xeon).", "vibrations by B3LYP-D4 in C-PCM water, in PySCF, 11 runs (20 atoms): 293 to 531 s each on 16 vCPUs (AMD EPYC, Intel Xeon).", "def2-TZVPD single points in PySCF, in four functionals in SMD water, and in ωB97M-V also in C-PCM and a vacuum, 19 runs (2 to 20 atoms): 11 to 748 s each on 4 vCPUs (AMD EPYC, Intel Xeon).", "search by a learned potential (OrbMol-v2) plus a model of solvation, 4 runs (2 to 10 atoms): 11 to 184 s each on 4 vCPUs (AMD EPYC, Intel Xeon).", "relaxation of the lowest candidates by B3LYP-D4 in C-PCM water, in PySCF, 5 runs (2 to 10 atoms): 12 to 211 s each on 4 vCPUs (AMD EPYC, Intel Xeon).", "vibrations by B3LYP-D4 in C-PCM water, in PySCF, 5 runs (2 to 10 atoms): 7 to 187 s each on 4 vCPUs (AMD EPYC, Intel Xeon)."]}